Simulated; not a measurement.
{"series": "Core levels of the products of the adsorption of HI on hydroxylated crystalline oxides", "what_changes": "the oxide", "about": "These values are gathered from the members' own records, and the series may have further members that aren't given here. A pair of members is compared in the methods that have both. The methods disagree on it if two put it in opposite orders, each by more than any stated margin, and it's otherwise too close to tell if one is within that margin. Signs are counted likewise. A percentage is null where the mean size is within the margin. Agreement between methods doesn't show that they're right.", "quantities": [{"quantity": "I 3d5/2 binding energy from the clean face's vacuum level, in eV", "methods_and_checks": ["Plane-wave PAW DFT in VASP 6.6.1, as the difference of total energies with and without a core hole, corrected on a surface for the hole's periodic images. Each functional takes the same structure, which r²SCAN+rVV10 in our DFT code relaxed, mostly from a learned potential's proposal. Each element's binding energies are tied to one measured line, so the functionals' agreement on their size shows little, and it's their changes between members that test them. The runs have a frozen core, and on our test molecules r²SCAN's 2p shifts of Al, Si, P and S were on average 6 to 7% larger than all-electron PySCF's, by up to 0.6 eV, and some metals' were off by as large a share or more. A small shift whose initial- and final-state parts nearly cancel can be off by a larger one. A member with unlike atoms of an element gives the sort that its note names. Unless the quantity names an element, that atom can be of another element from one member to the next, as the one that binds comes first. Outside metals each face has its own zero, its vacuum level, so a change of binding energy between faces includes that of their potentials, and spectra wouldn't show it as it stands. Members can differ in their site and coverage, and their own records have the known errors."], "members": [{"member": "hydroxylated α-Al₂O₃(0001), with 15.3 bridging OH per nm²", "note": "3d5/2 of I (which has no bond to the surface); its sort is unchecked against measurements", "r²SCAN": 622.66, "HSE06": 622.61, "PBEsol": 622.77}, {"member": "hydroxylated monoclinic ZrO₂(-111), with 4.5 bridging OH per nm²", "note": "3d5/2 of I, bonded to Zr of the surface; its sort is unchecked against measurements", "r²SCAN": 623.7, "HSE06": 623.71, "PBEsol": 623.79}, {"member": "hydroxylated monoclinic HfO₂(-111), with 2.3 terminal OH and 2.3 bridging OH per nm²", "note": "3d5/2 of I, bonded to Hf of the surface; its sort is unchecked against measurements", "r²SCAN": 623.63, "HSE06": 623.65, "PBEsol": 623.73}], "agreement": {"margin": 0.1, "all methods": {"on_each_member's_sign": {"agree": 3, "disagree": 0}, "on_each_pair's_order": {"agree": 2, "disagree": 0, "too_close_to_tell": 1}}, "HSE06 against r²SCAN": {"on_each_member's_sign": {"agree": 3, "disagree": 0}, "on_each_pair's_order": {"agree": 2, "disagree": 0, "too_close_to_tell": 1}, "mean_difference": -0.00667, "mean_absolute_difference_as_percent_of_the_mean_size": 0.0, "mean_absolute_difference_in_changes_between_members_as_percent_of_their_mean_size": 6.7}, "PBEsol against r²SCAN": {"on_each_member's_sign": {"agree": 3, "disagree": 0}, "on_each_pair's_order": {"agree": 2, "disagree": 0, "too_close_to_tell": 1}, "mean_difference": 0.1, "mean_absolute_difference_as_percent_of_the_mean_size": 0.0, "mean_absolute_difference_in_changes_between_members_as_percent_of_their_mean_size": 1.9}}}, {"quantity": "shift from free HI's I bonded to H, in eV", "methods_and_checks": ["Plane-wave PAW DFT in VASP 6.6.1, as the difference of total energies with and without a core hole, corrected on a surface for the hole's periodic images. Each functional takes the same structure, which r²SCAN+rVV10 in our DFT code relaxed, mostly from a learned potential's proposal. Each element's binding energies are tied to one measured line, so the functionals' agreement on their size shows little, and it's their changes between members that test them. The runs have a frozen core, and on our test molecules r²SCAN's 2p shifts of Al, Si, P and S were on average 6 to 7% larger than all-electron PySCF's, by up to 0.6 eV, and some metals' were off by as large a share or more. A small shift whose initial- and final-state parts nearly cancel can be off by a larger one. A member with unlike atoms of an element gives the sort that its note names. Unless the quantity names an element, that atom can be of another element from one member to the next, as the one that binds comes first. Outside metals each face has its own zero, its vacuum level, so a change of binding energy between faces includes that of their potentials, and spectra wouldn't show it as it stands. Members can differ in their site and coverage, and their own records have the known errors."], "members": [{"member": "hydroxylated α-Al₂O₃(0001), with 15.3 bridging OH per nm²", "note": "3d5/2 of I (which has no bond to the surface); counted from free HI's I bonded to H; its sort is unchecked against measurements", "r²SCAN": -4.91, "HSE06": -4.95, "PBEsol": -4.79}, {"member": "hydroxylated monoclinic ZrO₂(-111), with 4.5 bridging OH per nm²", "note": "3d5/2 of I, bonded to Zr of the surface; counted from free HI's I bonded to H; its sort is unchecked against measurements", "r²SCAN": -3.86, "HSE06": -3.85, "PBEsol": -3.77}, {"member": "hydroxylated monoclinic HfO₂(-111), with 2.3 terminal OH and 2.3 bridging OH per nm²", "note": "3d5/2 of I, bonded to Hf of the surface; counted from free HI's I bonded to H; its sort is unchecked against measurements", "r²SCAN": -3.93, "HSE06": -3.91, "PBEsol": -3.83}], "agreement": {"margin": 0.1, "all methods": {"on_each_member's_sign": {"agree": 3, "disagree": 0}, "on_each_pair's_order": {"agree": 2, "disagree": 0, "too_close_to_tell": 1}}, "HSE06 against r²SCAN": {"on_each_member's_sign": {"agree": 3, "disagree": 0}, "on_each_pair's_order": {"agree": 2, "disagree": 0, "too_close_to_tell": 1}, "mean_difference": -0.00333, "mean_absolute_difference_as_percent_of_the_mean_size": 0.6, "mean_absolute_difference_in_changes_between_members_as_percent_of_their_mean_size": 5.7}, "PBEsol against r²SCAN": {"on_each_member's_sign": {"agree": 3, "disagree": 0}, "on_each_pair's_order": {"agree": 2, "disagree": 0, "too_close_to_tell": 1}, "mean_difference": 0.103, "mean_absolute_difference_as_percent_of_the_mean_size": 2.4, "mean_absolute_difference_in_changes_between_members_as_percent_of_their_mean_size": 2.9}}}, {"quantity": "shift from the substrate's own line, of a surface atom that the species has changed, in eV", "methods_and_checks": ["Plane-wave PAW DFT in VASP 6.6.1, as the difference of total energies with and without a core hole, corrected on a surface for the hole's periodic images. Each functional takes the same structure, which r²SCAN+rVV10 in our DFT code relaxed, mostly from a learned potential's proposal. Each element's binding energies are tied to one measured line, so the functionals' agreement on their size shows little, and it's their changes between members that test them. The runs have a frozen core, and on our test molecules r²SCAN's 2p shifts of Al, Si, P and S were on average 6 to 7% larger than all-electron PySCF's, by up to 0.6 eV, and some metals' were off by as large a share or more. A small shift whose initial- and final-state parts nearly cancel can be off by a larger one. A member with unlike atoms of an element gives the sort that its note names. Unless the quantity names an element, that atom can be of another element from one member to the next, as the one that binds comes first. Outside metals each face has its own zero, its vacuum level, so a change of binding energy between faces includes that of their potentials, and spectra wouldn't show it as it stands. Members can differ in their site and coverage, and their own records have the known errors."], "members": [{"member": "hydroxylated α-Al₂O₃(0001), with 15.3 bridging OH per nm²", "note": "1s of surface O bonded to 2 H and 2 Al; its sort is unchecked against measurements", "r²SCAN": 3.28, "HSE06": 3.31, "PBEsol": 3.07}, {"member": "hydroxylated monoclinic ZrO₂(-111), with 4.5 bridging OH per nm²", "note": "3d5/2 of surface Zr bonded to 6 O, and to I of the species; its sort is unchecked against measurements", "r²SCAN": 0.03, "HSE06": 0.04, "PBEsol": 0.03}, {"member": "hydroxylated monoclinic HfO₂(-111), with 2.3 terminal OH and 2.3 bridging OH per nm²", "note": "4f7/2 of surface Hf bonded to 6 O, and to I of the species; its sort is unchecked against measurements", "r²SCAN": 0.02, "HSE06": 0.03, "PBEsol": 0.02}], "agreement": {"margin": 0.1, "all methods": {"on_each_member's_sign": {"agree": 1, "disagree": 0, "too_close_to_tell": 2}, "on_each_pair's_order": {"agree": 2, "disagree": 0, "too_close_to_tell": 1}}, "HSE06 against r²SCAN": {"on_each_member's_sign": {"agree": 1, "disagree": 0, "too_close_to_tell": 2}, "on_each_pair's_order": {"agree": 2, "disagree": 0, "too_close_to_tell": 1}, "mean_difference": 0.0167, "mean_absolute_difference_as_percent_of_the_mean_size": 1.5, "mean_absolute_difference_in_changes_between_members_as_percent_of_their_mean_size": 0.6}, "PBEsol against r²SCAN": {"on_each_member's_sign": {"agree": 1, "disagree": 0, "too_close_to_tell": 2}, "on_each_pair's_order": {"agree": 2, "disagree": 0, "too_close_to_tell": 1}, "mean_difference": -0.07, "mean_absolute_difference_as_percent_of_the_mean_size": 6.3, "mean_absolute_difference_in_changes_between_members_as_percent_of_their_mean_size": 6.4}}}]}